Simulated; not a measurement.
{"formula": "KY2CuS4", "space_group": "Cmcm", "property": "Bader charges", "method": {"name": "r²SCAN, with Bader's analysis of the density", "program": "our DFT code", "known_error": "In our tests on over 100 crystals, our DFT code's and VASP's mean charges of an element differed by 0.01 e in the median, and by about 0.3 e at most, in perchlorates, where our DFT code's match a calculation with all the electrons."}, "notes": ["Sites are numbered by element in the order of the structure's list, and are given only where an element's atoms differ by 0.05 e or more.", "A Bader charge is not an oxidation state: in a salt it's usually smaller, and in an alloy it also counts how the atoms share the space.", "Our own script averages the atoms' charges, and gives any maximum of the density on a bond between two like atoms of a non-metal or metalloid to those atoms.", "The remaining notes are on the crystal's structure and ground state.", "r²SCAN puts Cu's and Ag's filled d levels too high, so such a compound's gap is typically 0.6 to 1.1 eV too narrow, and can close."], "values": {"mean_charges_e": {"K": 0.83, "Y": 2.02, "Cu": 0.44, "S": -1.33}, "charges_of_unlike_sites_e": {"S1": -1.43, "S2": -1.23, "S3": -1.32}, "mean_basin_volumes_Å3": {"K": 19.9, "Y": 14.5, "Cu": 13.5, "S": 29.9}}, "structure": {"cell": {"a": 3.951, "b": 13.459, "c": 13.687}, "sites": [["K", "4c", 0, 0.1089, 0.25], ["Y", "8f", 0, 0.3655, 0.0627], ["Cu", "4c", 0, 0.8371, 0.25], ["S", "4a", 0, 0, 0], ["S", "4c", 0, 0.4304, 0.25], ["S", "8f", 0, 0.2631, 0.6117]], "relaxed_in": "r²SCAN", "starting_structure": "a measured one from the Crystallography Open Database"}, "ground_state": {"method": "r²SCAN", "program": "our DFT code", "energy_above_hull_meV_per_atom": 0, "magnetic_order": "none"}, "run_times": {"this_property": ["Our DFT code, r²SCAN single point with Bader charges (16 atoms, 180 k-points): 10 s on 16 vCPUs (AMD EPYC)."]}}